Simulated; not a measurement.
{"subject": "Diffusion of one Ir adatom on Al(111) under 1.5% of biaxial compression", "series": ["Adatoms on Al(111) under 1.5% of biaxial compression, in which the adatom changes", "Ir adatoms on Al(111), under strain, in which the biaxial strain changes"], "substrate": "The cell has Al₆₄ and one adatom, in 11.11 × 11.11 Å at 60°, and is 22.4 Å high. It was cut from the fcc crystal (a = 3.990 Å in r²SCAN+rVV10), with close-packed rows along x, and its lowest 32 atoms are held. The clean slab was relaxed in each semilocal method, also from one random shake, which found nothing lower by over 0.02 eV. No other reconstruction was tried, whatever the real face does.", "method": {"r²SCAN+rVV10": "Plane-wave PAW in the DFT code, with a cutoff of 570 eV (the middle of a smooth one), 3 × 3 k-points centred on Γ, Gaussian smearing of 0.15 eV extrapolated to zero, and a dipole correction. Sites and saddles were run without spin, unless a test of each found a lower magnetic state. Each site and saddle is converged to 0.03 eV/Å on DFT's own forces, and each saddle's DFT curvature along its path is negative or nearly zero, unless a doubt says otherwise. Forces had an SCF tolerance of 1e-6 eV an atom, which is looser than the default. Each energy had the default, and the program's search for lower electronic states.", "PBEsol": "Converged in the same way at its own lattice constant (+0.6%), with a cutoff of 420 eV. Its points began at r²SCAN+rVV10's, and it had no search of its own for other sites or paths.", "RPBE": "Converged in the same way at its own lattice constant (+1.9%), with a cutoff of 420 eV. Its points began at r²SCAN+rVV10's, and it had no search of its own for other sites or paths.", "search": "The learned potential PET-MAD-S v1.6.0, corrected to this case's 25 r²SCAN+rVV10 points, proposed the structures. From 6 unlike places it found 1 site and traced 2 paths between sites, and 2 exchanges with one surface atom, of which DFT followed the lowest if it came within about 0.6 eV of the hops. Every energy here is DFT's, but which sites a saddle joins, and the stability of each point in other directions, rest on that corrected potential.", "left_out": "The energies have no zero-point or thermal part, and no spin–orbit coupling. The cell is neutral, and the surface has no defects but those named."}, "known_errors": ["No measurement on a strained, capped, alloyed or partly covered metal was compared. Against 87 measured barriers on flat faces, mostly of metals, r²SCAN+rVV10's median error is 26% (0.08 eV), more often too high than too low, which misses our mark of 20%. Between cases that share an adatom or a substrate and differ by over 0.1 eV, it has the right order in 169 of 186 pairs, with a mean error of 47% of the mean difference. The measurements have errors too, and those of different laboratories sometimes differ severalfold. On the 67 that all three have, the median errors are 25% in r²SCAN+rVV10, 26% in PBEsol and 19% in RPBE.", "Against 26 measured adsorption energies of metal atoms, nearly all on metals, r²SCAN+rVV10's median error is 26% (0.53 eV; always guessing the measured median gives 15%), and it binds too strongly in 21. That misses our mark of 10%.", "A harder search from other starts, begun on another potential, was made for 24 random cases of this sort. It changed none of 31 barriers by over 0.03 eV, and 2 more had a value in only one of the searches. Rearranged structures are only met by chance, and it met one over 0.1 eV below the usual search's lowest in 1 of those cases. In one its lowest site was 1.6 eV (20%) higher.", "In 15 random cases on flat metals, two more layers with a finer k-mesh and more vacuum changed barriers by a mean of 0.01 eV (2% of their mean size) and at most 0.03 eV, and adsorption energies by a mean of 0.04 eV (1% or less of their mean size) and at most 0.14 eV. In 1 case the larger cell gave no barrier. In one more the two cells' lowest sites were unlike structures, 2.8 eV apart.", "In 11 random cases on flat metals, a wider cell changed barriers by a mean of 0.01 eV (3% of their mean size) and at most 0.07 eV, and adsorption energies by a mean of 0.04 eV (1% of their mean size) and at most 0.11 eV. In one more the two cells' lowest sites were unlike structures, 1.1 eV apart."], "meanings": "An adsorption energy is from the clean slab and the free atom, and is negative where the atom binds. A barrier for hopping is the highest saddle on the lowest route that was found from the adatom's lowest site to a copy of it, less that site's energy. A structure counts as rearranged, and not as a site, if an atom of the slab has left its place, or if the adatom lies over 2 Å below where it would touch the slab from above (by covalent radii). In an exchange the adatom takes a surface atom's place, and that atom becomes the adatom. Its barrier also counts from the lowest site.", "energies_eV": {"barrier for hopping, in the easiest direction": {"r²SCAN+rVV10": 0.2, "PBEsol": 0.248, "RPBE": 0.198}, "barrier for exchange with a surface atom": {"r²SCAN+rVV10": 0.583, "PBEsol": 0.553, "RPBE": 0.52}, "adsorption energy": {"r²SCAN+rVV10": -6.638, "PBEsol": -7.493, "RPBE": -6.165}, "energy after an exchange, from the adatom's lowest site": {"r²SCAN+rVV10": -1.804}}, "agreement_between_methods": ["The barrier for hopping spans 0.050 eV among these 3 methods, or 23% of their mean size.", "The adsorption energy spans 1.328 eV among these 3 methods, or 20% of their mean size.", "Of the easiest hop and exchange, the easiest hop is lower in r²SCAN+rVV10, PBEsol and RPBE.", "They agree on the sign of each energy that more than one of them gives."], "rates_per_second": {"about": "At 25, 100, 250 and 400 °C, for crossing one copy of that saddle from the site that its barrier counts from, by transition-state theory with no tunnelling or recrossing. The prefactors haven't been checked against measurements, and an error of 0.1 eV in a barrier changes a rate 49-fold at 25 °C and 5.6-fold at 400 °C.", "hopping, in the easiest direction": {"prefactor": "6.2e12, 7.8e12, 1.1e13, 1.4e13 (assumed to be kT/h, so these rates may be tenfold off or more)", "r²SCAN+rVV10": "2.6e9, 1.5e10, 1.3e11, 4.5e11", "PBEsol": "4.0e8, 3.5e9, 4.4e10, 2.0e11", "RPBE": "2.8e9, 1.6e10, 1.3e11, 4.6e11", "fastest_over_slowest": "7, 4.7, 3, 2.4"}, "exchange with a surface atom": {"prefactor": "6.2e12, 7.8e12, 1.1e13, 1.4e13 (assumed to be kT/h, so these rates may be tenfold off or more)", "r²SCAN+rVV10": "8.7e2, 1.0e5, 2.6e7, 6.1e8", "PBEsol": "2.8e3, 2.6e5, 5.1e7, 1.0e9", "RPBE": "1.0e4, 7.4e5, 1.1e8, 1.8e9", "fastest_over_slowest": "12, 7.1, 4, 3"}}, "routes_in_r²SCAN+rVV10": {"barrier for hopping, in the easiest direction": "Routes of this height span the whole plane. On the corrected potential one of them has 2 moves, of 1.3 and 1.5 Å, and advances by (1.4, 2.4) Å.", "barrier for exchange with a surface atom": "On the corrected potential the Al atom that is pushed out ends 1.9 Å from where the adatom was."}, "sites_and_saddles_in_r²SCAN+rVV10": {"lowest site": {"place": "a bridge", "nearest_neighbours_A": "2 Al at 2.29, 1 Al at 2.50, 1 Al at 2.52", "height_over_the_clean_slab's_outermost_atom_A": 1.46, "most_displaced_atom_of_the_slab": "Al, by 0.39 Å", "adatom's_Hirshfeld_moment_muB": 0.0, "change_in_the_work_function_eV": 0.03, "atoms_around_the_adatom_A": "Ir 0.00 0.00 0.00; Al 0.79 -1.46 -1.58; Al -0.87 1.41 -1.58; Al 1.91 1.10 -1.20; Al -1.96 -1.13 -1.11; Al 0.66 0.38 -3.82; Al 3.51 -1.26 -1.47; Al 0.66 3.68 -1.47; Al -0.74 -3.70 -1.47; Al -3.57 1.22 -1.47"}, "saddle of the hop": {"energy_over_the_lowest_site_eV": 0.2, "place": "an hcp hollow (above an atom of the second layer)", "nearest_neighbours_A": "1 Al at 2.30, 2 Al at 2.31", "height_over_the_clean_slab's_outermost_atom_A": 1.49, "most_displaced_atom_of_the_slab": "Al, by 0.16 Å", "adatom's_Hirshfeld_moment_muB": 0.0, "change_in_the_work_function_eV": 0.0, "adatom's_rough_share_of_the_motion_along_the_path": 0.42, "atoms_around_the_adatom_A": "Ir 0.00 0.00 0.00; Al 0.00 -1.72 -1.53; Al 1.50 0.92 -1.49; Al -1.51 0.92 -1.49; Al 2.80 -1.58 -1.44; Al -2.80 -1.58 -1.44; Al 0.00 3.29 -1.46; Al 0.00 0.04 -3.86"}, "saddle of the exchange": {"energy_over_the_lowest_site_eV": 0.583, "nearest_neighbours_A": "1 Al at 2.31, 1 Al at 2.32, 1 Al at 2.38, 1 Al at 2.53", "height_over_the_clean_slab's_outermost_atom_A": 1.36, "most_displaced_atom_of_the_slab": "Al, by 1.69 Å, with its neighbours 1 Ir at 2.31, 1 Al at 2.55 Å", "adatom's_Hirshfeld_moment_muB": 0.0, "change_in_the_work_function_eV": 0.12, "adatom's_rough_share_of_the_motion_along_the_path": 0.35, "atoms_around_the_adatom_A": "Ir 0.00 0.00 0.00; Al 0.51 -2.25 0.06; Al -1.18 1.30 -1.51; Al 1.68 1.07 -1.31; Al -1.92 -1.25 -1.07; Al 3.00 -1.41 -1.26; Al 0.30 0.23 -3.71; Al 0.34 3.56 -1.35"}, "end of the exchange": {"energy_over_the_lowest_site_eV": -1.804, "nearest_neighbours_A": "1 Al at 2.45, 2 Al at 2.58, 1 Al at 2.59, 1 Al at 2.61, 1 Al at 2.66, 1 Al at 2.68, 1 Al at 2.73, 1 Al at 2.91", "height_over_the_clean_slab's_outermost_atom_A": -0.32, "most_displaced_atom_of_the_slab": "Al, by 2.09 Å, with its neighbours 1 Ir at 2.45, 1 Al at 2.71 Å", "place": "in the place of the atom that it pushed out", "adatom's_Hirshfeld_moment_muB": 0.0, "change_in_the_work_function_eV": -0.01, "atoms_around_the_adatom_A": "Ir 0.00 0.00 0.00; Al 0.85 -0.78 2.16; Al 0.14 1.50 -2.09; Al -1.24 2.25 0.25; Al -1.26 -0.93 -2.07; Al -2.60 -0.12 0.26; Al 1.50 -0.92 -2.00; Al 1.50 2.21 0.27; Al -1.15 -2.46 0.31; Al 2.89 -0.16 0.32; Al 1.59 -2.61 0.31; Al -2.68 1.50 -2.08; Al 2.95 1.48 -2.05; Al 0.15 -3.36 -2.04"}}, "clean_surface": {"work_function_eV": {"r²SCAN+rVV10": 4.22, "PBEsol": 4.18, "RPBE": 4.03}}, "free_atom": {"moment_muB": {"r²SCAN+rVV10": 3.0, "PBEsol": 3.0, "RPBE": 3.0}}, "run_times": ["r²SCAN+rVV10 relaxation of a bulk metal in the DFT code (1 atoms): 7 s on 8 vCPUs (AMD EPYC).", "r²SCAN+rVV10 relaxation of a clean slab (64 atoms): 66 s on 16 vCPUs (AMD EPYC).", "search for sites and paths on the learned potential PET-MAD-S v1.6.0 (65 atoms): 177 s on 8 vCPUs (Intel Xeon).", "r²SCAN+rVV10 single points that steer the search in the DFT code, 7 runs (65 atoms): 9 to 26 s each on one H100.", "search for sites and paths on the learned potential PET-MAD-S v1.6.0, corrected to the DFT points so far, 3 runs (65 atoms): 201 to 292 s each on 8 vCPUs (AMD EPYC).", "r²SCAN+rVV10 points that settle a minimum, and its search for lower states, in the DFT code, 2 runs (65 atoms): 29 to 38 s each on one H100.", "r²SCAN+rVV10 points that settle a saddle, and its search for lower states, in the DFT code, 3 runs (65 atoms): 36 to 46 s each on one H100.", "r²SCAN+rVV10 single point of a clean slab, with the search for lower states, in the DFT code (64 atoms): 19 s on one H100.", "r²SCAN+rVV10 states of a free atom in the DFT code (1 atoms): 242 s on 8 vCPUs (AMD EPYC).", "PBEsol relaxation of a bulk metal in the DFT code (1 atoms): 5 s on 8 vCPUs (AMD EPYC).", "PBEsol relaxation of a clean slab, 2 runs (64 atoms): 21 to 75 s each on 16 vCPUs (AMD EPYC 9755, Intel Xeon).", "PBEsol single point of a clean slab, with the search for lower states, in the DFT code (64 atoms): 82 s on 16 vCPUs (AMD EPYC 9755).", "PBEsol states of a free atom in the DFT code (1 atoms): 30 s on 8 vCPUs (AMD EPYC).", "PBEsol points that settle a minimum, and its search for lower states, in the DFT code (65 atoms): 35 s on one H100.", "PBEsol points that settle a saddle, and its search for lower states, in the DFT code, 3 runs (65 atoms): 26 to 34 s each on one H100.", "RPBE relaxation of a bulk metal in the DFT code (1 atoms): 6 s on 8 vCPUs (AMD EPYC).", "RPBE relaxation of a clean slab, 2 runs (64 atoms): 14 to 60 s each on 16 vCPUs (AMD EPYC, AMD EPYC 9755).", "RPBE single point of a clean slab, with the search for lower states, in the DFT code (64 atoms): 136 s on 16 vCPUs (AMD EPYC 9755).", "RPBE states of a free atom in the DFT code (1 atoms): 49 s on 8 vCPUs (AMD EPYC).", "RPBE points that settle a minimum, and its search for lower states, in the DFT code (65 atoms): 22 s on one H100.", "RPBE points that settle a saddle, and its search for lower states, in the DFT code, 3 runs (65 atoms): 28 to 56 s each on one H100."]}